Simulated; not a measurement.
{"formula": "V2GeC", "space_group": "P6_3/mmc", "property": "Bader charges", "method": {"name": "r²SCAN, with Bader's analysis of the density", "program": "our DFT code", "known_error": "In our tests on over 100 crystals, our DFT code's and VASP's mean charges of an element differed by 0.01 e in the median, and by about 0.3 e at most, in perchlorates, where our DFT code's match a calculation with all the electrons."}, "notes": ["A Bader charge is not an oxidation state: in a salt it's usually smaller, and in an alloy it also counts how the atoms share the space.", "Our own script averages the atoms' charges, and gives any maximum of the density on a bond between two like atoms of a non-metal or metalloid to those atoms.", "Electrons between the atoms, as in an electride, count as an atom's unless the density has a maximum there."], "structure": {"cell": {"a": 3.001, "c": 12.031}, "sites": [["V", "4f", "1/3", "2/3", 0.5888], ["Ge", "2c", "1/3", "2/3", 0.25], ["C", "2a", 0, 0, 0]], "relaxed_in": "r²SCAN", "starting_structure": "a calculated one from the Materials Project"}, "values": {"mean_charges_e": {"V": 1.28, "Ge": -0.79, "C": -1.78}, "mean_basin_volumes_Å3": {"V": 8.9, "Ge": 18.2, "C": 10.8}}, "ground_state": {"method": "r²SCAN", "program": "our DFT code", "energy_above_hull_meV_per_atom": 0, "magnetic_order": "none"}, "run_times": {"this_property": ["Our DFT code, r²SCAN single point with Bader charges (8 atoms, 1,024 k-points): 25 s on 4 vCPUs (AMD EPYC)."]}}